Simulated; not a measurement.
{"formula": "Ag2AlBS4", "space_group": "I-4", "property": "surface energy and band edges", "of": {"face": "(1 0 2)", "terminations": ["2 S, with Ag2AlBS at 0.18 Å beneath it as cut", "S, with Ag2AlBS at 0.32 Å beneath it as cut"]}, "method": {"name": "r²SCAN on a slab, with HSE06 for the band edges that are marked so", "program": "dft", "known_error": "In our tests on ten faces, ionisation energies were on average 0.4 eV off in HSE06 and 0.8 in r²SCAN, and up to 1.1 and 1.7 too low (MgO), and seven faces' affinities 0.3 and 0.4 eV off on average, and up to 0.9 and 1.2; the surface energy is untested."}, "notes": ["The band edges are the crystal's own, and leave out the face's states in the gap, which either side may hold.", "The cut breaks 4.9 Ag–S (2.52 to 2.60 Å), 2.4 Al–S (2.26 Å) and 2.4 B–S (1.94 Å) bonds per nm², for the two new faces together.", "The slab's two sides differ, so its energy and stress are their means, and any pair of numbers is in the order of the terminations.", "The slab is bare and stoichiometric. A learned potential (PET-OMat) chose its cut and starting positions, from which r²SCAN relaxed it, with its middle held. A reconstruction may have been missed.", "The remaining notes are on the crystal's structure and ground state.", "r²SCAN puts Cu's and Ag's filled d levels too high, so such a compound's gap is typically 0.6 to 1.1 eV too narrow, and can close."], "structure": {"cell": {"a": 5.59, "c": 9.546}, "sites": [["Ag", "2a", 0, 0, 0], ["Ag", "2c", 0, 0.5, 0.25], ["Al", "2b", 0, 0, 0.5], ["B", "2d", 0, 0.5, 0.75], ["S", "8g", 0.1821, 0.2784, 0.6353]], "relaxed_in": "r²SCAN", "starting_structure": "a calculated one from the Alexandria database", "slab": {"atoms": 72, "thickness_A": 16.3, "surface_cell": {"a": 5.59, "b": 14.7, "gamma": 90.0}}}, "values": {"mean_surface_energy_J_per_m2": 0.48, "ionisation_energy_eV": [6.15, 6.09], "electron_affinity_eV": [3.59, 3.54], "ionisation_energy_hse06_eV": [6.62, 6.57], "electron_affinity_hse06_eV": [3.39, 3.33], "filled_surface_states_above_valence_top_eV": 0.49, "empty_surface_states_below_conduction_bottom_eV": 0.45, "mean_tensile_surface_stress_averaged_over_directions_N_per_m": 0.3, "outer_atoms_move_out_from_slab_middle_A": [{"S": 0.12}, {"S": 0.41}]}, "ground_state": {"method": "r²SCAN", "program": "dft", "energy_above_hull_meV_per_atom": 28, "magnetic_order": "none"}, "run_times": {"this_property": ["The learned potential PET-OMat, first guess at the structure, which DFT may not use (8 atoms): 13 s on 4 vCPUs (Intel Xeon).", "The learned potential PET-OMat, screening and relaxations of candidate slabs, 3 runs (at most 128 atoms): from 92 s (1 face) to 8.5 min (13 faces) on 16 vCPUs (AMD EPYC), summing to 12 min.", "r²SCAN single point, 10 runs (cell with vacuum): from 14 s (48 atoms, 3 k-points) to 60 s (72 atoms, 8 k-points) on 16 vCPUs, summing to 5.2 min.", "r²SCAN single point, 5 runs: from 12 s (8 atoms, 80 k-points) to 21 s (8 atoms, 112 k-points) on 4 vCPUs, summing to 83 s.", "r²SCAN relaxation in a fixed cell, 6 runs (cell with vacuum): from 20 s (24 atoms, 9 k-points, 6 steps) to 76 s (72 atoms, 6 k-points, 7 steps) on 16 vCPUs, summing to 3.8 min.", "r²SCAN single point with band energies, 3 runs (cell with vacuum): from 60 s (40 atoms, 16 k-points, bands at 20 k-points) to 2.4 min (72 atoms, 8 k-points, bands at 22 k-points) on 16 vCPUs (AMD EPYC), summing to 4.5 min.", "r²SCAN single point with band energies (8 atoms, 4×4×4 k-mesh, bands at 1 k-point): 6 s on 4 vCPUs (AMD EPYC).", "HSE06 single point with band energies (8 atoms, 4×4×4 k-mesh, bands at 1 k-point): 12 s on 16 vCPUs (AMD EPYC).", "HSE06 single point, 3 runs (cell with vacuum): from 2.5 min (24 atoms, 4 k-points) to 4.9 min (48 atoms, 3 k-points) on 16 vCPUs (AMD EPYC), summing to 11 min.", "Together these used 10 vCPU-hours.", "These runs were for 3 cuts of its faces together."]}}